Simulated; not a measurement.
{"formula": "MnScCl6", "space_group": "C2", "property": "band gap", "method": {"name": "HSE06, without phonons or spin–orbit coupling", "program": "dft", "known_error": "In our tests on 44 magnetic insulators of 3d metals, HSE06 missed the measured gap, mostly an edge of absorption, by 0.7 eV on average, and was usually too wide."}, "notes": ["The least direct gap is taken within one spin.", "HSE06's band edges were sought on its k-mesh, at points where the ground state's bands lie at or near their edges, and where its own levels pointed to a narrower gap. So a place that symmetry doesn't fix is usually taken from those bands, and is only rough.", "HSE06 can hold up moments and open a false gap in a compound that is really a metal, as many with one d electron or a mixed valence are.", "Coordinates of k are in the reciprocal axes of the conventional cell.", "The remaining notes are on the crystal's structure and ground state.", "r²SCAN+U+rVV10 can choose the wrong magnetic order, or give one to a crystal that really has none."], "caution": "The crystal's structure or ground state is in some doubt; see the notes after the results.", "values": {"band_gap_eV": 1.44, "gap_type": "indirect", "valence_top_at": "zone-boundary point k = (0, 1, 0)", "conduction_bottom_at": "near k = (0.33, 0, −0.27)", "least_direct_gap_eV": 1.59, "least_direct_gap_at": "zone-boundary point k = (0, 1, 0)", "sizes_of_the_largest_moments_within_atomic_spheres_μB": {"Mn": 3.73}}, "structure": {"cell": {"a": 6.109, "b": 10.946, "c": 6.1, "beta": 107.06}, "sites": [["Mn", "2a", 0, 0, 0], ["Sc", "2a", 0, 0.6742, 0], ["Cl", "4c", 0.225, 0.8346, 0.2424], ["Cl", "4c", 0.2385, 0.006, 0.773], ["Cl", "4c", 0.2518, 0.651, 0.7536]], "relaxed_in": "r²SCAN+U+rVV10 (U = 1.7 eV on Mn)", "starting_structure": "a calculated one from the Open Quantum Materials Database"}, "ground_state": {"method": "r²SCAN+U+rVV10", "program": "dft", "energy_above_hull_meV_per_atom": 19, "band_gap_eV": 0.4, "magnetic_order": "ferromagnetic", "kind_of_order_is_decided_in_this_method": false}, "notes_on_the_results": {"notes": ["Both edges belong to the majority spin.", "The remaining notes are on the crystal's structure and ground state.", "The magnetic order is undecided, since the lowest states are too close to rank with confidence.", "The gap depends on the order: in r²SCAN+U+rVV10 and on the same k-points, another state, with opposed spins and no net moment, has a gap that is 0.13 eV wider."]}, "run_times": {"this_property": ["HSE06 single point with band energies (8 atoms, 36 k-points, bands at 9 k-points, spin-polarised): 35 s on 16 vCPUs (Intel Xeon)."]}}